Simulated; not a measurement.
{"formula": "PdGaGe", "space_group": "F-43m", "property": "orbital make-up of the electronic states", "method": {"name": "r²SCAN, with Löwdin's projections of the states", "program": "our DFT code", "known_error": "In our tests on 61 crystals, our DFT code and VASP agreed within 0.05 eV on a centre and 1 point on a share nine times in ten, but another choice of orbitals often changes a share by 10 to 60% of itself, and typically moves a centre by 0.1 eV, or by 0.3 for an early metal's d and 0.7 for a metal's p."}, "notes": ["Our DFT code projects the states on free atoms' orbitals, made orthogonal by Löwdin's method, and our own script averages over energy, so counts and shares are approximate.", "A shell's centre is the mean energy of the middle 80% of its filled states, over all its element's atoms, and its marks are the means around their 10% and 90% points. Its count includes its share of the bonds, so a formally empty shell has one too.", "Energies are from the Fermi level, and states are counted down to −12 eV, or −17 for Ga 4s, Ga 4p, Ge 4s and Ge 4p. A shell may have gaps between its marks, so its centre is a mean and needn't be a level. Weight in a distant band can pull a mark far out, and the centre too.", "Densities of states are of both spins, and are converged to about 5%, except beside narrow peaks and in dips. Those at the Fermi level are averaged over about 0.1 eV, so beside a steep edge they take in its tail.", "The rest of the states lies in shells that aren't named, such as most elements' outer s, or in no orbital, as between the atoms. Most metals' empty p shells aren't projected on, so their neighbours' counts and shares take in part of that weight."], "values": {"filled_shells": {"Pd 4d": {"electrons_per_atom": 9.2, "centre_eV": -4.09, "lower_mark_eV": -5.9, "upper_mark_eV": -2.4}, "Ga 4s": {"electrons_per_atom": 1.2, "centre_eV": -6.51, "lower_mark_eV": -9.6, "upper_mark_eV": -1.6}, "Ga 4p": {"electrons_per_atom": 1.9, "centre_eV": -4.06, "lower_mark_eV": -9.8, "upper_mark_eV": -0.7}, "Ge 4s": {"electrons_per_atom": 1.4, "centre_eV": -8.52, "lower_mark_eV": -10.8, "upper_mark_eV": -1.9}, "Ge 4p": {"electrons_per_atom": 2.6, "centre_eV": -3.64, "lower_mark_eV": -7.3, "upper_mark_eV": -0.7}}, "states_at_the_fermi_level_per_eV_per_atom": 0.3, "mean_states_per_eV_per_atom_in_ranges_from_the_fermi_level": {"−1.5 to 0 eV": 0.39, "−0.3 to 0 eV": 0.29, "0 to 0.3 eV": 0.33, "0 to 1.5 eV": 0.31}, "shares_at_the_fermi_level_percent": {"Ge 4p": 43, "Ga 4p": 27, "Pd 4d": 15, "Ga 4s": 5, "Ge 4s": 5, "the rest": 5}, "states_at_the_fermi_level_per_eV_per_atom_of_its_element": {"Pd 4d": 0.13, "Ga 4s": 0.046, "Ga 4p": 0.24, "Ge 4s": 0.041, "Ge 4p": 0.39}}, "structure": {"cell": {"a": 5.953}, "sites": [["Pd", "4a", 0, 0, 0], ["Ga", "4c", 0.25, 0.25, 0.25], ["Ge", "4d", 0.75, 0.75, 0.75]], "relaxed_in": "r²SCAN", "starting_structure": "a calculated one from the Open Quantum Materials Database"}, "ground_state": {"method": "r²SCAN", "program": "our DFT code", "energy_above_hull_meV_per_atom": 121, "magnetic_order": "none"}, "notes_on_the_results": {"notes": ["Within 1.5 eV of the Fermi level the density of states, per eV and atom and averaged over about 0.1 eV, is highest (0.56) at −1.25 eV. Within 1.5 eV of the Fermi level it is lowest (0.29) at +1.10 eV."]}, "run_times": {"this_property": ["Our DFT code, r²SCAN single point with density of states (3 atoms, 10×10×10 k-mesh, 19×19×19 k-mesh for the density of states): 33 s on 4 vCPUs (Intel Xeon)."]}}